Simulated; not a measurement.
{"formula": "CaY2Rh3", "space_group": "P4/mmm", "property": "Bader charges", "method": {"name": "r²SCAN, with Bader's analysis of the density", "program": "our DFT code", "known_error": "In our tests on over 100 crystals, our DFT code's and VASP's mean charges of an element differed by 0.01 e in the median, and by about 0.3 e at most, in perchlorates, where our DFT code's match a calculation with all the electrons."}, "notes": ["A Bader charge is not an oxidation state: in a salt it's usually smaller, and in an alloy it also counts how the atoms share the space.", "Our own script averages the atoms' charges, and gives any maximum of the density on a bond between two like atoms of a non-metal or metalloid to those atoms.", "Electrons between the atoms, as in an electride, count as an atom's unless the density has a maximum there."], "values": {"mean_charges_e": {"Ca": 1.29, "Y": 1.6, "Rh": -1.5}, "mean_basin_volumes_Å3": {"Ca": 13.1, "Y": 14.3, "Rh": 25.9}}, "structure": {"cell": {"a": 3.412, "c": 10.257}, "sites": [["Ca", "1a", 0, 0, 0], ["Y", "2g", 0, 0, 0.3321], ["Rh", "1d", 0.5, 0.5, 0.5], ["Rh", "2h", 0.5, 0.5, 0.1791]], "relaxed_in": "r²SCAN", "starting_structure": "a calculated one from the Open Quantum Materials Database"}, "ground_state": {"method": "r²SCAN", "program": "our DFT code", "energy_above_hull_meV_per_atom": 5, "magnetic_order": "none"}, "run_times": {"this_property": ["Our DFT code, r²SCAN single point with Bader charges (6 atoms, 726 k-points): 14 s on 4 vCPUs (AMD EPYC)."]}}